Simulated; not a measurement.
{"step": "Ti(NH3)F4* → Ti(NH2)(HF)F3*", "face": "TiN(100)", "about": "Part of a network of reactions for the thermal atomic layer deposition of TiN on itself. The slab was cut from the crystal at rev-vdW-DF2's lattice (a = 4.230 Å), and is 6.4 Å thick, with its lowest 50% of atoms held and N and Ti outermost. In rev-vdW-DF2 it had the lowest surface energy of 6 endings with the film's own formula, of 6 low-index faces that aren't polar, each in its smallest cell. In rev-vdW-DF2's tests of this slab with Cl, CO and an adatom, a finer k-mesh than the energies' moved an energy of adsorption by up to 0.03 eV (1.4%), a wider cell (where the site was the same) by 0.010 eV (0.5%), and more held layers by 0.12 eV (6.2%), where the percentages are of those energies' mean size. Its low work function can bring the program's warning of density in the vacuum, but 7.5 Å more vacuum moved the energies of NH₃, NH₂ and Br by under 0.001 eV (0.1% of their binding). Vibrations are taken on a rigid slab, so by the reduced mass the stretch of a bond to one of its N, other than H's, can be a quarter or more too low.", "method": "Plane-wave PAW DFT in our DFT code. rev-vdW-DF2 made the structures and vibrations, from starts that learned potentials proposed, and r²SCAN+rVV10, optB88-vdW and RPBE are single points on those structures. optB88-vdW is close kin to rev-vdW-DF2, so their agreement shows little, and RPBE has no dispersion, so it binds large fragments too weakly. A star marks what is adsorbed. Each fragment is alone in its cell on a clean face, where a film that grows is crowded and rough. Energies are electronic, with no zero-point energy unless they say so. The slab is Ti48N48, with its lowest 48 atoms held, in a cell of 1.07 nm² by 25 Å, with a dipole correction. Its k-mesh is 2×2 shifted for structures and 3×3 for energies, which are extrapolated from a Gaussian smearing of 0.2 eV. Each energy had a search for lower electronic states. rev-vdW-DF2's also tested for a magnet, and the other methods have spin only where it found one. Wavenumbers are with the slab held still, so by the reduced mass the stretch of a bond to one of its atoms is too low, by up to about half where that atom is much the lighter. Reactants and products are each at their lowest found, and apart, from runs that aren't among those timed here. Atoms count as bonded within 1.22 times the sum of their covalent radii plus 0.1 Å, and hollows of different stacking aren't told apart.", "search": "The learned potential PET-MAD began 18 scans and 40 guesses with the bonds half made, and refined the lowest, which it also tried at 24 other places. Another learned potential climbed from 32 copies of the lowest tops. DFT tried 1 of the lowest paths, and a lower one may exist. Moves between sites and conformers are taken to be faster than the step. One calculator jumped between all these structures, which is the likely cause of any warning on its trajectory's energy.", "known_errors": ["Against 15 barriers of small molecules on Ru, Rh, Ir and NiAl, derived from measurements (three are those of functionals that match molecular beams, one of them RPBE), the mean absolute error was 0.41 eV (46% of the mean size) in rev-vdW-DF2, 0.50 (55%) in r²SCAN+rVV10, 0.35 (39%) in optB88-vdW and 0.16 (18%) in RPBE. On average rev-vdW-DF2 put the 7 from the gas 0.56 eV (77%) too low, the 5 splittings on the surface 0.29 eV (31%) too low and the 3 recombinations 0.28 eV (22%) too high. In rev-vdW-DF2, 29 differences between them of over 0.2 eV (0.87 on average) were 58% off, and 86% had the right sign. So rev-vdW-DF2 missed our pass mark (0.2 eV and 25%, with differences under 50% off and 85% right in sign). RPBE met it. Trends between faces are barely tested. No measured case had a halogen, a precursor or a large ligand, or was on Mo or a silicide.", "In all 26 whole reactions that were checked against tabulated enthalpies (of metal halides, carbonyls and RuO₄), all four methods put the way from the gaseous precursor to the film too far uphill, by a mean 1.6 to 1.9 eV a molecule (47% to 57% of the mean size). Their spread doesn't show this error, and how it's shared among the steps is unknown.", "A random 162 steps were searched again on PET-MAD alone, about three times as hard and from another seed. In rev-vdW-DF2 its top was over 0.1 eV lower (about 14% of a typical barrier) in 24, and that much higher in 11. Only 10 of the lower ones were converged saddles that lead to the products, and those were at most 0.5 eV lower.", "As a test of the program alone, VASP made r²SCAN+rVV10 single points on the same structures for 1099 steps of smaller fragments without spin. Its barriers differed from our DFT code's by a mean 0.004 eV (0.6% of their mean size), and by at most 0.03."], "outcome": "The top is a saddle that was converged on DFT's forces, with a negative curvature along its mode. DFT relaxations from its two sides gave the structures before and after it. Those could stop at 0.05 eV/Å, so either may be a shelf and no true minimum.", "top_above_the_reactants_eV": {"rev-vdW-DF2": 1.48, "r²SCAN+rVV10": 1.56, "optB88-vdW": 1.53, "RPBE": 1.53, "range": "0.08 eV, 5% of their mean size (0.08 eV without RPBE)"}, "reaction_energy_eV": {"rev-vdW-DF2": 1.3, "r²SCAN+rVV10": 1.38, "optB88-vdW": 1.35, "RPBE": 1.38, "range": "0.08 eV, 6% of their mean size (0.08 eV without RPBE)", "signs": "agree"}, "rates": {"about": "By transition-state theory, at kT/h over the highest in free energy of the top and the two sides, with no tunnelling, diffusion or count of equivalent paths. Where two fragments meet, a constant is per site, and is to be multiplied by both coverages. The adsorbate's atoms vibrate harmonically on a rigid slab, with imaginary modes and those under 50 cm⁻¹ raised to that, which understates the entropy of what is loosely bound.", "°C": [200, 300, 400], "forward": {"rev-vdW-DF2_zero_point_change_to_the_top_eV": -0.08, "rev-vdW-DF2_prefactor_over_the_top_at_300_°C_per_s": "2.1e+12", "log10_rate_constant_per_s": {"rev-vdW-DF2": [-2.6, 0.0, 1.9], "r²SCAN+rVV10": [-3.5, -0.7, 1.3], "optB88-vdW": [-3.1, -0.4, 1.6], "RPBE": [-3.2, -0.4, 1.5], "range": [0.9, 0.7, 0.6], "range_without_RPBE": [0.9, 0.7, 0.6]}}, "backward": {"rev-vdW-DF2_zero_point_change_to_the_top_eV": -0.03, "rev-vdW-DF2_prefactor_over_the_top_at_300_°C_per_s": "1.3e+13", "log10_rate_constant_per_s": {"rev-vdW-DF2": [11.4, 11.8, 12.0], "r²SCAN+rVV10": [11.4, 11.7, 12.0], "optB88-vdW": [11.4, 11.8, 12.0], "RPBE": [11.8, 12.1, 12.3], "range": [0.4, 0.4, 0.3], "range_without_RPBE": [0.0, 0.1, 0.0]}}}, "in_rev-vdW-DF2": {"apart": {"Ti(NH3)F4*": "Ti to 1 N and 4 Ti; F to 1 Ti (×4)", "Ti(NH2)(HF)F3*": "Ti to 1 N and 4 Ti; F to 1 Ti (×3); N to 1 Ti"}, "along_the_path": {"before": {"eV_against_the_top_on_the_structures_mesh": -0.76, "parting_N6–H8_Å": 1.03, "forming_F4–H8_Å": 2.45, "bonded": "Ti to 1 N and 4 Ti; F to 1 Ti (×3); N to 1 Ti"}, "top": {"eV_against_the_top_on_the_structures_mesh": 0.0, "parting_N6–H8_Å": 2.75, "forming_F4–H8_Å": 0.94, "bonded": "Ti to 1 N and 4 Ti; F to 1 Ti (×3); N to 1 Ti"}, "after": {"eV_against_the_top_on_the_structures_mesh": -0.12, "parting_N6–H8_Å": 3.16, "forming_F4–H8_Å": 0.96, "bonded": "Ti to 1 N and 4 Ti; F to 1 Ti (×3); N to 1 Ti"}}, "at_the_top": {"bonds_to_the_slab_Å": {"Ti1–N(s)": [1.92], "Ti1–Ti(s)": [2.92, 2.94, 2.96, 2.96], "F2–Ti(s)": [2.14], "F3–Ti(s)": [2.11], "F5–Ti(s)": [2.13], "N6–Ti(s)": [2.21]}, "own_bonds_Å": {"Ti1–F2": 1.96, "Ti1–F3": 1.96, "Ti1–F4": 2.36, "Ti1–F5": 1.95, "Ti1–N6": 2.08, "N6–H7": 1.02, "F4–H8": 0.94, "N6–H9": 1.02}, "bader_charge_e": -0.77, "bader_charges_e": {"Ti1": 2.01, "F2": -0.74, "F3": -0.73, "F4": -0.7, "F5": -0.73, "N6": -1.24, "H7": 0.33, "H8": 0.71, "H9": 0.34}, "work_function_eV": {"clean": 3.17, "with_it": 3.18}, "d_band_centre_of_the_bonded_atoms_when_clean_eV": 0.79, "largest_move_of_a_slab_atom_Å": 0.16, "wavenumbers_cm-1": "214i 72 89 130 136 139 167 186 204 226 265 267 280 320 361 424 441 480 492 528 543 657 679 1468 3365 3457 3819", "structure_Å": "Ti1 0.00 0.00 1.92; F2 -0.44 1.91 2.08; F3 1.92 0.39 2.05; F4 0.08 0.18 4.27; F5 0.32 -1.91 2.07; N6 -2.03 -0.37 2.19; H7 -2.65 0.36 2.53; H8 -0.75 0.59 4.43; H9 -2.30 -1.26 2.61; Ti(s) -0.48 2.16 -0.04; Ti(s) 2.11 0.43 -0.05; Ti(s) -2.20 -0.43 -0.01; Ti(s) 0.38 -2.15 -0.04; N(s) -0.05 0.00 0.01"}}, "run_times": ["a search for a fragment's poses with the learned potential PET-MAD (105 atoms): 562 s on 16 vCPUs (AMD EPYC).", "a search for a step's saddles with the learned potential PET-MAD (105 atoms): 2,608 s on 16 vCPUs (Intel Xeon).", "rev-vdW-DF2 search for a saddle and its ends in our DFT code, with the learned potential PET-MAD choosing the steps (105 atoms): 2,389 s on 16 vCPUs (AMD EPYC).", "rev-vdW-DF2 relaxation of a slab in our DFT code (96 atoms): 72 s on 16 vCPUs (Intel Xeon).", "rev-vdW-DF2 single point on a slab in our DFT code, with a search for lower electronic states, 3 runs (96 to 105 atoms): 53 to 948 s each on 16 vCPUs (AMD EPYC, Intel Xeon).", "r²SCAN+rVV10 single point on a slab in our DFT code, with a search for lower electronic states, 2 runs (96 to 105 atoms): 141 to 182 s each on 16 vCPUs (AMD EPYC).", "optB88-vdW single point on a slab in our DFT code, with a search for lower electronic states, 2 runs (96 to 105 atoms): 53 to 67 s each on 16 vCPUs (AMD EPYC).", "RPBE single point on a slab in our DFT code, with a search for lower electronic states, 2 runs (96 to 105 atoms): 80 to 125 s each on 16 vCPUs (AMD EPYC, Intel Xeon).", "searches for saddles and their ends with a learned potential, and not DFT (105 atoms): 30 s on one shared H100.", "rev-vdW-DF2 force constants of an adsorbate by finite differences in our DFT code, 2 runs (105 atoms): 318 to 361 s each on 16 vCPUs (AMD EPYC)."]}